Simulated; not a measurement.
{"formula": "BaMg4Al", "space_group": "Pmma", "property": "plasma frequency and Fermi velocity", "method": {"name": "r²SCAN", "program": "The DFT code and BoltzTraP2 26.3.1", "known_error": "In our tests on 28 metals, its plasma frequencies missed the measured ones by 13% in the median and were mostly too high, most of all in the magnets Fe and FeSn, at 1.7 and 2.6 times the measured."}, "notes": ["BoltzTraP2 interpolated the bands from 756 irreducible k-points. The sums over the Fermi surface are at 300 K, without spin–orbit coupling. The plasma frequency is Drude's, unscreened. All electrons are taken to have one mean free path λ, which isn't calculated. Correlations that make electrons heavier are left out."], "values": {"plasma_frequency_eV": 2.87, "rms_fermi_velocity_1e5_m_per_s": 4.83, "resistivity_times_mean_free_path_1e-16_ohm_m2": 31.9, "lowest_plasma_frequency_eV": 2.19, "highest_plasma_frequency_eV": 3.24, "resistivity_times_mean_free_path_along_best_axis_1e-16_ohm_m2": 26.7, "resistivity_times_mean_free_path_along_worst_axis_1e-16_ohm_m2": 51.1}, "structure": {"cell": {"a": 8.629, "b": 4.668, "c": 8.343}, "sites": [["Ba", "2e", 0.25, 0, 0.3834], ["Mg", "2a", 0, 0, 0], ["Mg", "2f", 0.25, 0.5, 0.0369], ["Mg", "4j", 0.0639, 0.5, 0.7124], ["Al", "2e", 0.25, 0, 0.7948]], "relaxed_in": "r²SCAN", "starting_structure": "a calculated one from the Alexandria database"}, "ground_state": {"method": "r²SCAN", "program": "dft", "energy_above_hull_meV_per_atom": 53, "magnetic_order": "none"}, "notes_on_the_results": {"notes": ["The plasma frequency is 3.24 eV along b, 3.07 along a and 2.19 along c, with a root mean square of 2.87. On their own k-mesh, these sums have 0.38 states per eV and atom at the Fermi level.", "The resistivity times λ is 26.7 × 10⁻¹⁶ Ω m² along a, 27.0 along b and 51.1 along c, with a harmonic mean of 31.9."]}, "run_times": {"this_property": ["r²SCAN single point with band energies, 7 runs (12 atoms, 144 k-points): from 5 s (bands at 52 k-points) to 21 s (bands at 756 k-points) on 16 vCPUs (AMD EPYC), summing to 1.8 min.", "BoltzTraP2, band interpolation and Boltzmann transport, 4 runs (12 atoms): from 3 s (6 bands, 52 irreducible k-points) to 5 s (7 bands, 756 irreducible k-points) on 4 vCPUs (AMD EPYC), summing to 15 s.", "Together these used 29 vCPU-minutes."]}}